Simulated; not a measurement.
{"formula": "Sc4SnCBi", "space_group": "Cmcm", "property": "orbital make-up of the electronic states", "method": {"name": "r²SCAN, with Löwdin's projections of the states", "program": "our DFT code", "known_error": "In our tests on 61 crystals, our DFT code and VASP agreed within 0.05 eV on a centre and 1 point on a share nine times in ten, but another choice of orbitals often changes a share by 10 to 60% of itself, and typically moves a centre by 0.1 eV, or by 0.3 for an early metal's d and 0.7 for a metal's p."}, "notes": ["Our DFT code projects the states on free atoms' orbitals, made orthogonal by Löwdin's method, and our own script averages over energy, so counts and shares are approximate.", "A shell's centre is the mean energy of the middle 80% of its filled states, over all its element's atoms, and its marks are the means around their 10% and 90% points. Its count includes its share of the bonds, so a formally empty shell has one too.", "Energies are from the Fermi level, and states are counted down to −17 eV. A shell may have gaps between its marks, so its centre is a mean and needn't be a level. Weight in a distant band can pull a mark far out, and the centre too.", "Densities of states are of both spins, and are converged to about 5%, except beside narrow peaks and in dips. Those at the Fermi level are averaged over about 0.1 eV, so beside a steep edge they take in its tail.", "The rest of the states lies in shells that aren't named, such as most elements' outer s, or in no orbital, as between the atoms. Most metals' empty p shells aren't projected on, so their neighbours' counts and shares take in part of that weight.", "The d shell of Sc is wide enough to take in part of the neighbours' states, so its weight in the filled states and at the Fermi level can be too high.", "These states are calculated without spin–orbit coupling, which would split Bi 6p and Sn 5p."], "structure": {"cell": {"a": 6.339, "b": 14.974, "c": 6.341}, "sites": [["Sc", "4c", 0, 0.0962, 0.25], ["Sc", "4c", 0, 0.3997, 0.25], ["Sc", "8d", 0.25, 0.25, 0], ["Sn", "4c", 0, 0.8938, 0.25], ["C", "4c", 0, 0.249, 0.25], ["Bi", "4c", 0, 0.6025, 0.25]], "relaxed_in": "r²SCAN", "starting_structure": "a calculated one from the Alexandria database"}, "values": {"filled_shells": {"Sc 3d": {"electrons_per_atom": 1.8, "centre_eV": -2.52, "lower_mark_eV": null, "upper_mark_eV": -0.4}, "Sn 5s": {"electrons_per_atom": 1.5, "centre_eV": -7.88, "lower_mark_eV": -8.1, "upper_mark_eV": -5.9}, "Sn 5p": {"electrons_per_atom": 3.5, "centre_eV": -2.33, "lower_mark_eV": -4.3, "upper_mark_eV": -1.4}, "C 2p": {"electrons_per_atom": 3.5, "centre_eV": -3.19, "lower_mark_eV": -4.6, "upper_mark_eV": -2.1}, "Bi 6s": {"electrons_per_atom": 1.7, "centre_eV": -11.77, "lower_mark_eV": -12.1, "upper_mark_eV": -10.4}, "Bi 6p": {"electrons_per_atom": 4.0, "centre_eV": -3.29, "lower_mark_eV": -4.6, "upper_mark_eV": -2.1}}, "states_at_the_fermi_level_per_eV_per_atom": 0.71, "mean_states_per_eV_per_atom_in_ranges_from_the_fermi_level": {"−1.5 to 0 eV": 0.21, "−0.3 to 0 eV": 0.44, "0 to 0.3 eV": 0.87, "0 to 1.5 eV": 1.05}, "shares_at_the_fermi_level_percent": {"Sc 3d": 91, "Sn 5p": 2, "Bi 6p": 1, "C 2p": 1, "the rest": 5}, "states_at_the_fermi_level_per_eV_per_atom_of_its_element": {"Sc 3d": 1.14, "Sn 5s": 0.008, "Sn 5p": 0.087, "C 2p": 0.036, "Bi 6s": 0.006, "Bi 6p": 0.048}}, "ground_state": {"method": "r²SCAN", "program": "our DFT code", "energy_above_hull_meV_per_atom": 35, "magnetic_order": "none"}, "notes_on_the_results": {"notes": ["Part of Sc 3d lies far down, among the s bands, which pull its lower mark down to −6.8 eV, so that isn't given as a value.", "Within 1.5 eV of the Fermi level the density of states, per eV and atom and averaged over about 0.1 eV, is highest (1.93) at +1.20 eV. It stays above half of that from +0.93 to +1.48 eV. Within 1.5 eV of the Fermi level it is lowest (0.038) at −0.55 eV."]}, "run_times": {"this_property": ["Our DFT code, r²SCAN single point with density of states (14 atoms, 6×6×6 k-mesh, 11×11×11 k-mesh for the density of states): 44 s on 16 vCPUs (AMD EPYC)."]}}